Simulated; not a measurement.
{"formula": "Sc8Ge3Te4S", "space_group": "R-3m", "property": "electric field gradients and quadrupole couplings", "method": {"name": "r²SCAN", "program": "dft", "known_error": "In our tests on 74 crystals, 83 quadrupole couplings of various elements lay typically 10% from the measured ones, and within 25% four times in five, though small ones can be far off."}, "notes": ["The gradients are for atoms at rest. Vzz is the tensor's principal value of largest size. A coupling is the size of eQVzz/h, for the isotope's tabulated quadrupole moment Q (Stone, IAEA, INDC(NDS)-0833, 2021). A site's number counts its element's sites in the structure's order.", "Spin–orbit coupling is left out, which can move the gradients at and beside Te. In our tests it moved some heavy elements' by next to nothing, and Bi's in Bi₂Se₃ by over half."], "caution": "Some of these results are doubtful; see the notes after them.", "values": {"sites": {"Sc1": {"Vzz_1e21_V_per_m2": 0.11, "asymmetry": 0.0, "Vzz_axis": "along c", "isotope": "45Sc", "quadrupole_coupling_size_MHz": 0.598, "highest_NQR_line_MHz": 0.128}, "Sc2": {"Vzz_1e21_V_per_m2": 2.17, "asymmetry": 0.22, "Vzz_axis": "along its bonds to S and Te", "isotope": "45Sc", "quadrupole_coupling_size_MHz": 11.6, "highest_NQR_line_MHz": 2.47}, "Ge": {"Vzz_1e21_V_per_m2": 0.7, "asymmetry": 0.12, "isotope": "73Ge", "quadrupole_coupling_size_MHz": 3.33, "highest_NQR_line_MHz": 0.554}, "Te1": {"Vzz_1e21_V_per_m2": 3.13, "asymmetry": 0.0}, "Te2": {"Vzz_1e21_V_per_m2": 4.87, "asymmetry": 0.33}, "S": {"Vzz_1e21_V_per_m2": -0.27, "asymmetry": 0.0, "isotope": "33S", "quadrupole_coupling_size_MHz": 0.457, "highest_NQR_line_MHz": 0.229}}}, "structure": {"cell": {"a": 7.964, "c": 19.987}, "sites": [["Sc", "6c", 0, 0, 0.2394], ["Sc", "18h", 0.1653, 0.8347, 0.0954], ["Ge", "9d", 0.5, 0, 0.5], ["Te", "3a", 0, 0, 0], ["Te", "9e", 0.5, 0, 0], ["S", "3b", 0, 0, 0.5]], "relaxed_in": "r²SCAN", "starting_structure": "a calculated one from the Alexandria database"}, "ground_state": {"method": "r²SCAN", "program": "dft", "energy_above_hull_meV_per_atom": 10, "magnetic_order": "none"}, "notes_on_the_results": {"notes": ["At Ge, Te1, Te2 and S, a coarser mesh of k-points may change the gradient by up to a quarter, or by 0.04 × 10²¹ V/m² where it is small."]}, "run_times": {"this_property": ["r²SCAN single point with electric field gradients, 2 runs (16 atoms): 8 s (320 k-points) and 17 s (8×8×8 k-mesh) on 16 vCPUs (AMD EPYC)."]}}